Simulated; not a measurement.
{"formula": "K3Ca2PaS6", "space_group": "C2/m", "property": "orbital make-up of the electronic states", "method": {"name": "r²SCAN+rVV10, with Löwdin's projections of the states", "program": "our DFT code", "known_error": "In our tests on 61 crystals, our DFT code and VASP agreed within 0.05 eV on a centre and 1 point on a share nine times in ten, but another choice of orbitals often changes a share by 10 to 60% of itself, and typically moves a centre by 0.1 eV, or by 0.3 for an early metal's d and 0.7 for a metal's p."}, "notes": ["Our DFT code projects the states on free atoms' orbitals, made orthogonal by Löwdin's method, and our own script averages over energy, so counts and shares are approximate.", "A shell's centre is the mean energy of the middle 80% of its filled states, over all its element's atoms, and its marks are the means around their 10% and 90% points. Its count includes its share of the bonds, so a formally empty shell has one too.", "Energies are from the valence-band top, and states are counted down to −12 eV, or −17 for K 3p, Pa 6d and S 3p. A shell may have gaps between its marks, so its centre is a mean and needn't be a level. Weight in a distant band can pull a mark far out, and the centre too.", "In reality the 5f states of Pa are much changed by spin–orbit coupling and by correlation, which are left out, so their figures are only a rough guide.", "The shares of the highest filled and the lowest empty state are means over any states that are degenerate with them. Those within 0.3 eV can differ, since a flatter band nearby can outweigh that state.", "The rest of the states lies in shells that aren't named, such as most elements' outer s, or in no orbital, as between the atoms. Most metals' empty p shells aren't projected on, so their neighbours' counts and shares take in part of that weight.", "The empty d shell of Ca is projected on for the shares, and not for the counts.", "The d shells of Ca and Pa are wide enough to take in part of the neighbours' states, so their weight in the filled states can be too high.", "The remaining notes are on the crystal's structure and ground state.", "Few compounds of Pa have been made, so a missing competing phase is likelier than usual.", "The gap in r²SCAN+rVV10 is typically 20 to 30% too narrow, by our tests.", "With spin–orbit coupling a gap in r²SCAN+rVV10 is usually too narrow, so it needn't be nearer the real one than the gap without."], "values": {"filled_shells": {"K 3p": {"electrons_per_atom": 6.0, "centre_eV": -12.39, "lower_mark_eV": -12.6, "upper_mark_eV": -12.1}, "Pa 6d": {"electrons_per_atom": 2.8, "centre_eV": null, "lower_mark_eV": null, "upper_mark_eV": -1.3}, "Pa 5f": {"electrons_per_atom": 1.7, "centre_eV": -0.59, "lower_mark_eV": -2.3, "upper_mark_eV": -0.2}, "S 3p": {"electrons_per_atom": 5.0, "centre_eV": -1.0, "lower_mark_eV": -2.1, "upper_mark_eV": -0.2}}, "shares_within_0.3_eV_of_the_valence_band_top_percent": {"S 3p": 88, "Pa 5f": 6, "Ca 3d": 4, "the rest": 2}, "shares_within_0.3_eV_of_the_conduction_band_bottom_percent": {"Pa 5f": 94, "S 3p": 2, "Ca 3d": 2, "the rest": 2}, "shares_of_the_highest_filled_state_percent": {"S 3p": 97, "the rest": 3}, "shares_of_the_lowest_empty_state_percent": {"Pa 5f": 96, "Ca 3d": 2, "the rest": 1}}, "structure": {"cell": {"a": 7.068, "b": 12.234, "c": 7.612, "beta": 108.01}, "sites": [["K", "2a", 0, 0, 0], ["K", "4g", 0, 0.3278, 0], ["Ca", "4h", 0, 0.1662, 0.5], ["Pa", "2d", 0, 0.5, 0.5], ["S", "4i", 0.2558, 0, 0.7059], ["S", "8j", 0.2253, 0.3429, 0.7048]], "relaxed_in": "r²SCAN+rVV10", "starting_structure": "a calculated one from the Alexandria database"}, "ground_state": {"method": "r²SCAN+rVV10", "program": "our DFT code", "energy_above_hull_meV_per_atom": 0, "magnetic_order": "none"}, "notes_on_the_results": {"notes": ["Part of Pa 6d lies far down, among the s bands, which pull its lower mark down to −10.8 eV, and can pull its centre too, which comes out at −3.46 eV, so neither is given as a value.", "The highest energy at which K 3p holds most of the states is −12.24 eV, and the next band begins 0.85 eV above that."]}, "run_times": {"this_property": ["Our DFT code, r²SCAN+rVV10 single point with density of states, 2 runs (12 atoms, 100 k-points, 800-point k-mesh for the density of states): 26 to 65 s each on 16 vCPUs.", "Of these, the runs added for the analysis of the shells (methods run: r²SCAN+rVV10) used 6.9 vCPU-minutes.", "Of these, the runs added for the analysis of the band edges (methods run: r²SCAN+rVV10) used 17 vCPU-minutes.", "A calculation may also rest on runs that weren't added for it."]}}